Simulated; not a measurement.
{"formula": "AgBiO2", "space_group": "C2/m", "property": "relaxed structure and formation energy", "method": {"name": "r²SCAN", "program": "dft", "known_error": "On oxides and halides in our tests, it missed measured formation enthalpies by 0.07 eV per atom and volumes by 1% on average. Its competing phases and elements may have used any of our builds. Put on one zero, their energies agreed within 0.13 meV per atom in nine of ten, but about one magnetic run in fifty ended in another state."}, "notes": ["The values with spin–orbit coupling rest on a further run, with no atom moved. All the others leave it out. In our tests on four compounds of Pb, formation energies lay 0.12 eV per atom below measured enthalpies on average without the coupling, and 0.03 below with it.", "The hull is built from a list of measured and predicted phases of these elements, in the same method. Most of those were relaxed by a learned potential and then loosely by DFT, which in a few left the potential's cell as it was.", "In our tests the cohesive energies of 22 transition metals missed by 0.4 eV per atom on average, and a compound carries its elements' errors in proportion.", "Without spin–orbit coupling, which lowers free atoms of Tl, Pb, Bi and Po, the cohesive energy is too high.", "A label such as Ag1 counts that element's sites, in the structure's order.", "The formation energy is relative to fcc Ag, rhombohedral Bi and O₂ molecules.", "The relaxed crystal is itself among the listed phases, one from the Materials Project.", "r²SCAN puts Cu's and Ag's filled d levels too high, so such a compound's gap is typically 0.8 to 1.5 eV too narrow, and can close.", "With spin–orbit coupling a gap in r²SCAN is usually too narrow, so it needn't be nearer the real one than the gap without."], "values": {"formation_energy_eV_per_atom": -0.815, "energy_above_hull_meV_per_atom": 51, "cohesive_energy_eV_per_atom": 3.52, "band_gap_eV": 1.79, "gap_is_direct": false, "least_direct_gap_eV": 2.55, "density_g_per_cm3": 7.84, "volume_Å3_per_atom": 18.47, "magnetic_order": "none", "formation_energy_with_spin_orbit_eV_per_atom": -0.705, "band_gap_with_spin_orbit_eV": 1.64, "least_direct_gap_with_spin_orbit_eV": 2.39, "dimensions_of_bonding": 3, "is_polar": false, "nearest_neighbours_Å": {"Ag–O": 2.05, "Bi–O": 2.13}, "neighbours": {"Ag1": "2 O at 2.06 Å (180° apart)", "Ag2": "2 O at 2.05 Å (180° apart)", "Bi": "5 O (1 at 2.13, 2 at 2.24 and 2 at 2.45 Å)", "O1": "1 Ag at 2.06 Å and 2 Bi at 2.24 Å", "O2": "1 Ag at 2.05 Å and 3 Bi (1 at 2.13 and 2 at 2.45 Å)"}, "shortest_distances_of_other_pairs_Å": {"Ag–Ag": 3.52, "Bi–Bi": 3.52, "Ag–Bi": 3.72}, "lowest_mixture_of_other_formulas": [{"formula": "Bi2O3", "space_group": "P2_1/c", "share_of_atoms": 0.5, "formation_energy_eV_per_atom": -1.284, "structure_is_from": "the Materials Project"}, {"formula": "Ag5BiO4", "space_group": "P2_1/c", "share_of_atoms": 0.5, "formation_energy_eV_per_atom": -0.448, "structure_is_from": "the Materials Project"}], "energy_above_that_mixture_meV_per_atom": 51}, "structure": {"cell": {"a": 12.486, "b": 3.522, "c": 6.773, "beta": 97.21}, "sites": [["Ag", "2a", 0, 0, 0], ["Ag", "2d", 0, 0.5, 0.5], ["Bi", "4i", 0.246, 0, 0.7359], ["O", "4i", 0.1572, 0, 0.1377], ["O", "4i", 0.335, 0, 0.4868]], "relaxed_in": "r²SCAN", "before_relaxation": {"source": "a calculated one from the Alexandria database", "space_group": "C2/m", "cell": {"a": 12.784, "b": 3.604, "c": 6.701, "beta": 98.22}, "sites": [["Ag", "2a", 0, 0, 0], ["Ag", "2d", 0, 0.5, 0.5], ["Bi", "4i", 0.2462, 0, 0.739], ["O", "4i", 0.1607, 0, 0.1165], ["O", "4i", 0.3361, 0, 0.483]]}}, "notes_on_the_results": {"notes": ["DFT reaches this structure both by itself and after a learned potential has taken the relaxation's first steps. No distortion of lower symmetry was looked for, except any that an order of spins or orbitals brings, so the crystal may be unstable against one.", "Through its 5 O, Bi shares edges with 4 Bi. That count leaves out Ag.", "Another structure of this formula, one from the Materials Project in space group P2_1/m, lies 38 meV per atom below the crystal. That structure has a formation energy of −0.853 eV per atom and 17.9 Å³ per atom, and is listed with 8 atoms in its primitive cell. On its own mesh of k-points, that structure's gap is 1.7 eV in r²SCAN.", "No moments survive from a start with parallel spins.", "The band gap is indirect, from a point near k = (0, 0.53, 0) to Γ. The least direct gap lies at a point near k = (0.45, 0, 0). Here k is in the reciprocal axes of the conventional cell."]}, "run_times": {"relaxation_and_ground_state": ["The learned potential PET-MAD, first guess at the structure, which DFT may not use (8 atoms): 17 s on 4 vCPUs (AMD EPYC).", "r²SCAN single point, 4 runs (8 atoms): from 9 s (48 k-points) to 21 s (270 k-points) on 4 vCPUs (Intel Xeon), summing to 62 s.", "r²SCAN relaxation, 2 runs (8 atoms, 7 steps): 25 s (48 k-points) and 26 s (80 k-points) on 4 vCPUs (Intel Xeon).", "r²SCAN single point with band energies, 2 runs (8 atoms, 80 k-points): 19 s (bands at 39 k-points) and 24 s (bands at 113 k-points) on 4 vCPUs (Intel Xeon).", "r²SCAN+SOC single point with band energies, 2 runs (8 atoms, 48 k-points): 7 s (bands at 13 k-points) and 11 s (with a search for the band edges over many further k-points) on 16 vCPUs (Intel Xeon).", "Together these used 16 vCPU-minutes."]}}